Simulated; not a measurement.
{"formula": "DyAuIn", "space_group": "P-62m", "property": "electron–phonon coupling and superconductivity", "method": {"name": "Harmonic phonons and their coupling to the electrons by linear response in r²SCAN, without spin–orbit coupling, and then the isotropic Eliashberg equations, with an assumed μ* of 0.13, the conventional value (arXiv:cond-mat/9604124), which we take at the phonons' root mean square energy", "program": "our DFT code", "known_error": "In our tests on 39 superconductors it gave 0.3 to 5.5 times the measured transition temperature, and typically 1.3 times, on 20 its λ was typically 1.5 times the value inferred from experiment, and a few metals that hardly superconduct, or don't, got transitions of up to 12 K, but no crystal in those tests has 4f moments."}, "notes": ["The mesh of phonons stands for a supercell 12 Å wide. The electrons' smearing of 0.4 eV, with which the phonons were calculated, can hide a weak charge-density wave. For the sums over the Fermi surface, the phonons and their coupling were interpolated onto a much denser mesh.", "The 4f moments of Dy, which would break the pairs and could remove any transition, are left out. Spin–orbit coupling is left out, which may matter with Au.", "A transition temperature of zero means that none was found down to 0.1 K.", "The remaining notes are on the crystal's structure and ground state.", "Dy is calculated as trivalent, with its 4f electrons held in the core, so their moment and levels are left out. Its PAW file is pslibrary's, regenerated with an added f projector that was set by agreement with VASP.", "The ground state's values with spin–orbit coupling are our DFT code's without it, plus the changes that VASP finds in r²SCAN, since our DFT code can't add it with our PAW files that hold 4f electrons in the core."], "caution": "The crystal's structure or ground state is in some doubt; see the notes after the results.", "values": {"electron_phonon_coupling_lambda": 0.3, "lambda_by_the_element_that_moves": {"Dy": 0.09, "Au": 0.14, "In": 0.07}, "three_lowest_branches_share_of_lambda_percent": 44, "most_strongly_coupled_share_of_the_zone_that_gives_half_of_lambda_percent": 34, "superconducting_temperature_without_4f_moments_K": 0.0, "superconducting_temperature_at_other_mu_star_without_4f_moments_K": {"0.10": 0, "0.16": 0}, "superconducting_temperature_anisotropic_without_4f_moments_K": 0.0, "sommerfeld_coefficient_with_phonon_enhancement_mJ_per_K2_per_mol_of_formula_units": 2.9, "states_of_both_spins_at_fermi_level_per_eV_per_atom": 0.32, "plasma_energy_eV": 3.4, "root_mean_square_fermi_speed_1e6_m_per_s": 0.56, "coupling_weighted_logarithmic_mean_phonon_energy_meV": 7.3, "coupling_weighted_root_mean_square_phonon_energy_meV": 9.7, "lambda_times_mean_square_phonon_energy_meV2": 28, "phonon_energy_below_which_half_of_lambda_lies_meV": 7.7, "highest_phonon_energy_meV": 21}, "structure": {"cell": {"a": 7.738, "c": 3.919}, "sites": [["Dy", "3f", 0.4034, 0, 0], ["Au", "1a", 0, 0, 0], ["Au", "2d", "1/3", "2/3", 0.5], ["In", "3g", 0.7378, 0, 0.5]], "relaxed_in": "r²SCAN", "starting_structure": "a measured one from the Crystallography Open Database"}, "ground_state": {"method": "r²SCAN", "program": "our DFT code", "energy_above_hull_meV_per_atom": 0, "magnetic_order_without_4f_moments": "none"}, "notes_on_the_results": {"notes": ["With an eighth of the points on the mesh for the Fermi surface, λ comes out within 1%. The full mesh's density of states is within 3% of the converged one. The phonons' own mesh wasn't refined. At q = (0, 0, 0.5) and q = (0.5, 0, 0.5) in the reciprocal axes of the cell that is given, where a distortion would double the primitive cell, the phonons are merely interpolated, so an instability there could be missed. Correcting the interpolated phonons on a finer mesh of k-points moves λ by an estimated 19%, so it is rougher than usual.", "The remaining notes are on the crystal's structure and ground state.", "Learned potentials relaxed some other structures of this formula and put them higher, and DFT didn't calculate them, so one may still be lower."]}, "run_times": {"this_property": ["Our DFT code, r²SCAN single point, 2 runs (9 atoms): 14 s (54 k-points) and 35 s (637 k-points) on 4 vCPUs (Intel Xeon).", "Our DFT code, r²SCAN relaxation (9 atoms, 250 k-points, 6 steps): 50 s on 4 vCPUs (Intel Xeon).", "Our DFT code, r²SCAN relaxation (9 atoms, 637 k-points, 5 steps): 24 s on 16 vCPUs (Intel Xeon).", "Our DFT code, r²SCAN DFPT electron–phonon coupling with its ground state, Boltzmann resistivity and Eliashberg equations (9 atoms, 324 k-points, 12-point q-mesh, 6,144-point fine k- and q-mesh): 13 min on 60 vCPUs (Intel Xeon).", "Together these used 14 vCPU-hours."]}}